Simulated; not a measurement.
{"material": "amorphous SiO₂/largely crystalline HfO₂ with an oxide layer of 75% Yb and 25% Ba", "family": "dipole layers between amorphous silica and largely crystalline hafnia", "design": {"dopant": "Ba", "codopant": "Yb", "share": 75}, "added_cations_1e14_per_cm2": {"Ba": 1.81, "Yb": 5.44}, "method": "Learned potentials made this structure. NEP89 quenched the two films, and PET-MAD relaxed them, and then, with every mass set to 25 u, melted the middle of the stack at 5000 K, held it at 3200 K for 4.5 ps, cooled it to 1400 K in 9 ps and then to 100 K, and relaxed it. r²SCAN in VASP at 420 eV (PAW, Γ point, dipole correction) then relaxed it for up to 12 steps, towards 0.12 eV/Å. Atoms tagged 0 stayed where the potentials put them, and those tagged 2 moved as one body. A threshold shift is the vacuum step of a blank, which is the same stack with a layer of HfO₂, less this stack's. The learned potential is poor for open 4f shells, so it melted Lu in place of Yb, and only the DFT relaxation tells the two apart. There Yb is trivalent, with its 4f electrons held in the core, so their levels are left out of the gap. Our DFT code has no PAW file of Eu, Gd or Yb with 4f in the core, so VASP calculated these cells. The undoped ones are our DFT code's.", "check_against_measurements": "This method missed its check: for six elements, differences between mean shifts were 0.32 V off, where 0.25 was allowed and predicting no change gives 0.44. That supports a large change's direction, and not its size. The other quantities are unchecked. No measured shift was compared for Ba. No measured shift was compared for Yb.", "limits": "There is no silicon channel, gate metal or fixed charge, and the layer was put at the interface by hand. The potentials have no explicit long-range electrostatics. PET-MAD's energies favour large dipoles more than r²SCAN's do, so it probably exaggerates differences between layers. The slab's free faces can set its gap. The melt's height is fixed by an assumed volume for each oxide, which the added thickness mostly repeats.", "note": "This is one small glass. Its step scatters from glass to glass by 0.6 to 1.2 V, depending on the layer, so only the mean of many is a prediction. A state's shares are of its weight inside VASP's PAW spheres, and another division would give other shares.", "zero_of_the_shifts": "The blank only adds HfO₂ to HfO₂, which should shift nothing, yet its vacuum step lies 0.26 ± 0.05 V from that of the stack with no layer, for an unknown cause. So the zero of these shifts is unsure by about that much, and those from the blank were mostly more negative than the measured ones.", "threshold_shift_of_all_cells_V": {"mean": -0.688, "standard_error": 0.084, "cells": 128, "mean_from_the_stack_with_no_layer": -0.423}, "r2SCAN": {"vacuum_step_hafnia_less_silica_eV": -0.866, "slab_gap_eV": 3.545, "highest_filled_state_shares": {"O": 0.91, "Si": 0.0, "Hf": 0.06, "Ba": 0.0, "Yb": 0.03}, "lowest_empty_state_shares": {"O": 0.17, "Si": 0.0, "Hf": 0.82, "Ba": 0.0, "Yb": 0.01}, "threshold_shift_V": -0.522, "largest_force_left_eV_per_angstrom": 0.239, "dopants": {"Ba": {"effective_coordination_number": 7.73, "oxygen_bond_angstrom": 2.849, "share_of_its_oxygens_on_Si": 0.67, "share_of_its_oxygens_on_Hf": 0.33}, "Yb": {"effective_coordination_number": 5.14, "oxygen_bond_angstrom": 2.185, "share_of_its_oxygens_on_Si": 0.54, "share_of_its_oxygens_on_Hf": 0.54}}, "Si_O_Si_bridges": 40, "oxygens_on_one_Si": 16, "O_O_bonds": 0}, "structure_from_the_learned_potentials": {"cell_angstrom": [10.5, 10.5, 29.0], "elements": "O O O Si O O Si Si O O O O O O Si O O Si Si O O O Si O O Si Si Si Si O O O Si Si O O O O O O O O O Si O Si O O O O O O Si Si Si O Si O Si O Si O O Si O Si Si O O O O O O O Hf O O O Hf O O O Hf O O O O Hf Hf Hf O Hf Hf Hf O Hf Hf O Hf O Hf Hf O O O Hf Hf O O O O O Hf O O O Hf O O O Hf Hf O Hf O Hf Hf O O O O O O O O O Hf O O O O O O O Ba O Yb O Yb O Yb Yb Yb Ba O O O O O O O Yb O", "tags": "0010101110110011100001100000111101010111100011001100110001111111000011002121222112111212221121211121112122122111121222122221211111122211222212121111111111111111111", "positions_angstrom": [[1.993, 1.491, 8.77], [4.124, 2.274, 7.373], [1.322, 8.039, 10.081], [9.264, 4.665, 5.849], [9.131, 8.715, 9.823], [5.684, 2.677, 5.342], [4.517, 9.714, 9.433], [3.61, 3.732, 11.374], [5.66, 0.015, 10.222], [8.797, 4.752, 7.403], [4.639, 9.088, 16.109], [0.649, 5.594, 9.211], [2.145, 7.383, 7.833], [10.11, 0.345, 8.525], [6.546, 4.817, 10.952], [0.598, 7.787, 15.556], [3.372, 3.367, 9.783], [0.971, 0.713, 7.762], [4.201, 2.12, 5.767], [4.209, 0.537, 5.405], [8.827, 8.846, 5.858], [1.184, 7.027, 18.062], [8.764, 10.068, 9.089], [0.707, 1.694, 6.48], [6.186, 9.282, 5.838], [2.077, 8.446, 6.6], [9.853, 7.606, 6.168], [4.667, 9.713, 6.226], [3.107, 2.307, 14.028], [2.908, 7.582, 12.006], [7.418, 3.889, 11.963], [6.696, 4.381, 9.338], [0.854, 7.152, 8.798], [10.28, 4.531, 10.108], [7.365, 2.613, 7.472], [5.019, 4.469, 11.392], [4.688, 10.034, 7.814], [3.074, 9.968, 10.359], [1.017, 6.177, 13.546], [4.25, 8.081, 9.678], [3.355, 0.801, 14.819], [10.065, 7.369, 7.794], [2.804, 2.816, 5.194], [7.881, 3.848, 8.39], [5.567, 1.109, 16.275], [6.966, 0.125, 11.238], [1.689, 9.894, 7.205], [1.978, 3.761, 7.471], [9.756, 5.426, 11.364], [6.91, 6.332, 11.132], [3.549, 8.567, 5.925], [7.71, 10.076, 7.862], [2.871, 8.318, 10.568], [2.631, 6.315, 13.004], [2.926, 2.761, 8.34], [8.186, 3.61, 5.176], [1.425, 3.113, 6.086], [7.233, 9.253, 11.951], [7.816, 2.596, 12.837], [6.894, 1.371, 12.271], [4.205, 0.169, 16.093], [0.76, 3.411, 10.808], [3.475, 2.408, 12.351], [10.28, 7.11, 14.28], [9.304, 6.249, 5.432], [7.235, 2.443, 5.85], [7.643, 9.903, 6.251], [7.726, 0.898, 5.559], [9.137, 3.567, 9.434], [2.608, 4.896, 12.098], [0.268, 4.088, 5.515], [0.856, 7.983, 5.617], [8.252, 4.899, 23.772], [9.716, 8.064, 13.168], [1.708, 3.146, 23.396], [9.194, 1.384, 20.184], [8.25, 1.4, 23.768], [0.236, 10.148, 22.011], [9.623, 8.397, 22.297], [6.241, 10.083, 18.292], [3.606, 0.252, 17.672], [0.234, 3.149, 22.009], [5.113, 8.349, 17.978], [9.951, 0.136, 16.472], [9.295, 4.876, 20.085], [2.959, 10.154, 21.813], [8.479, 1.788, 17.784], [1.708, 10.147, 23.398], [1.709, 6.646, 23.392], [6.959, 6.647, 23.4], [8.224, 0.591, 10.244], [2.346, 3.1, 19.711], [4.375, 8.399, 22.294], [2.536, 10.068, 19.684], [3.003, 8.399, 23.764], [7.585, 10.299, 19.888], [7.833, 6.508, 19.748], [6.483, 6.905, 18.119], [6.955, 3.147, 23.397], [1.521, 4.99, 19.722], [7.951, 3.169, 19.326], [0.07, 5.15, 18.261], [0.56, 1.398, 23.824], [6.261, 5.328, 16.097], [3.003, 4.897, 23.762], [9.622, 1.397, 22.297], [10.342, 1.015, 18.51], [5.811, 8.401, 23.824], [5.484, 3.146, 22.006], [8.674, 4.564, 17.488], [6.62, 1.645, 19.901], [1.431, 1.261, 19.921], [5.114, 1.58, 18.488], [2.961, 6.649, 21.808], [7.258, 8.361, 20.221], [5.487, 6.649, 22.01], [4.37, 1.397, 22.297], [0.562, 4.9, 23.822], [0.5, 2.993, 18.387], [8.21, 10.148, 21.813], [6.958, 10.148, 23.396], [9.62, 4.898, 22.297], [8.253, 8.397, 23.77], [7.942, 6.252, 16.481], [0.562, 8.395, 23.823], [2.593, 6.755, 19.682], [10.268, 8.575, 17.321], [8.994, 9.748, 18.614], [3.708, 3.143, 18.269], [1.519, 2.63, 13.948], [4.145, 8.53, 19.751], [8.209, 6.648, 21.814], [0.237, 6.647, 22.002], [5.81, 4.897, 23.821], [3.979, 1.277, 20.152], [8.311, 8.349, 16.326], [4.374, 4.897, 22.292], [5.809, 1.397, 23.823], [2.956, 3.143, 21.809], [3.001, 1.399, 23.772], [4.024, 5.109, 20.168], [8.206, 3.151, 21.812], [1.098, 9.859, 18.221], [5.489, 10.148, 22.004], [9.974, 2.822, 15.677], [0.987, 4.873, 16.496], [2.295, 6.426, 16.158], [9.213, 6.002, 14.875], [8.462, 7.627, 11.508], [4.042, 3.335, 14.8], [0.394, 4.15, 12.733], [7.826, 10.435, 16.69], [5.925, 3.303, 15.627], [0.556, 0.904, 11.308], [9.21, 6.907, 18.25], [1.649, 8.394, 20.315], [7.507, 2.723, 14.431], [6.753, 4.822, 19.789], [6.257, 3.16, 17.86], [3.77, 6.692, 17.826], [9.447, 2.471, 12.812], [5.159, 4.966, 18.375], [3.427, 6.385, 14.351]]}, "structure_after_r2SCAN": {"cell_angstrom": [10.5, 10.5, 29.0], "elements": "O O O Si O O Si Si O O O O O O Si O O Si Si O O O Si O O Si Si Si Si O O O Si Si O O O O O O O O O Si O Si O O O O O O Si Si Si O Si O Si O Si O O Si O Si Si O O O O O O O Hf O O O Hf O O O Hf O O O O Hf Hf Hf O Hf Hf Hf O Hf Hf O Hf O Hf Hf O O O Hf Hf O O O O O Hf O O O Hf O O O Hf Hf O Hf O Hf Hf O O O O O O O O O Hf O O O O O O O Ba O Yb O Yb O Yb Yb Yb Ba O O O O O O O Yb O", "tags": "0010101110110011100001100000111101010111100011001100110001111111000011002121222112111212221121211121112122122111121222122221211111122211222212121111111111111111111", "positions_angstrom": [[1.993, 1.491, 8.77], [4.124, 2.274, 7.373], [1.346, 8.03, 10.074], [9.264, 4.665, 5.849], [9.091, 8.676, 9.754], [5.684, 2.677, 5.342], [4.549, 9.746, 9.413], [3.554, 3.878, 11.269], [5.691, 0.027, 10.222], [8.797, 4.752, 7.403], [4.74, 9.566, 15.944], [0.672, 5.584, 9.153], [2.145, 7.383, 7.833], [10.11, 0.345, 8.525], [6.514, 4.872, 10.967], [0.618, 8.391, 15.217], [3.384, 3.48, 9.702], [0.971, 0.713, 7.762], [4.201, 2.12, 5.767], [4.209, 0.537, 5.405], [8.827, 8.846, 5.858], [1.099, 7.64, 17.73], [8.774, 10.068, 9.075], [0.707, 1.694, 6.48], [6.186, 9.282, 5.838], [2.077, 8.446, 6.6], [9.853, 7.606, 6.168], [4.667, 9.713, 6.226], [3.052, 2.547, 13.838], [3.038, 7.754, 11.958], [7.245, 3.961, 12.132], [6.728, 4.354, 9.391], [0.854, 7.152, 8.798], [10.273, 4.547, 10.035], [7.365, 2.613, 7.472], [4.962, 4.604, 11.338], [4.688, 10.034, 7.814], [3.091, 10.023, 10.276], [1.065, 6.521, 13.357], [4.28, 8.115, 9.624], [3.286, 1.051, 14.562], [10.065, 7.369, 7.794], [2.804, 2.816, 5.194], [7.881, 3.848, 8.39], [5.436, 1.686, 15.917], [6.993, 0.11, 11.235], [1.689, 9.894, 7.205], [1.978, 3.761, 7.471], [9.695, 5.509, 11.233], [6.912, 6.379, 11.09], [3.549, 8.567, 5.925], [7.71, 10.076, 7.862], [2.896, 8.382, 10.491], [2.697, 6.49, 12.906], [2.926, 2.761, 8.34], [8.186, 3.61, 5.176], [1.425, 3.113, 6.086], [7.216, 9.24, 11.973], [7.84, 2.626, 12.821], [6.972, 1.369, 12.262], [4.198, 0.591, 15.848], [0.788, 3.509, 10.792], [3.365, 2.527, 12.178], [10.425, 7.67, 13.916], [9.304, 6.249, 5.432], [7.235, 2.443, 5.85], [7.643, 9.903, 6.251], [7.726, 0.898, 5.559], [9.154, 3.535, 9.405], [2.59, 5.074, 12.005], [0.268, 4.088, 5.515], [0.856, 7.983, 5.617], [8.134, 5.579, 23.313], [10.093, 8.62, 12.69], [1.59, 3.826, 22.937], [9.103, 2.096, 19.778], [8.132, 2.08, 23.308], [0.118, 10.827, 21.551], [9.505, 9.076, 21.838], [6.272, 10.805, 17.814], [3.591, 0.799, 17.389], [0.116, 3.828, 21.55], [5.312, 8.951, 17.87], [9.823, 0.701, 16.171], [9.204, 5.533, 19.663], [2.841, 10.834, 21.354], [8.363, 2.273, 17.455], [1.591, 10.827, 22.939], [1.591, 7.326, 22.932], [6.841, 7.327, 22.94], [8.256, 0.567, 10.256], [2.232, 3.686, 19.294], [4.257, 9.079, 21.835], [2.485, 10.69, 19.242], [2.885, 9.079, 23.305], [7.553, 10.977, 19.402], [7.733, 7.094, 19.288], [6.452, 7.319, 17.604], [6.837, 3.826, 22.937], [1.464, 5.6, 19.328], [7.873, 3.783, 18.916], [0.007, 5.805, 17.914], [0.442, 2.078, 23.365], [6.408, 5.846, 15.403], [2.885, 5.576, 23.303], [9.504, 2.077, 21.838], [10.286, 1.562, 18.172], [5.694, 9.081, 23.365], [5.367, 3.826, 21.547], [8.627, 5.177, 17.071], [6.537, 2.292, 19.485], [1.34, 1.847, 19.531], [5.036, 2.229, 18.084], [2.843, 7.329, 21.349], [6.878, 8.987, 19.493], [5.369, 7.329, 21.551], [4.252, 2.076, 21.837], [0.444, 5.58, 23.363], [0.412, 3.587, 18.014], [8.092, 10.828, 21.354], [6.84, 10.827, 22.937], [9.503, 5.578, 21.838], [8.135, 9.077, 23.311], [7.903, 6.867, 16.027], [0.444, 9.074, 23.364], [2.517, 7.398, 19.284], [10.169, 9.235, 16.975], [9.182, 10.247, 18.568], [3.609, 3.775, 17.865], [1.474, 2.897, 13.85], [4.103, 9.166, 19.476], [8.091, 7.327, 21.355], [0.119, 7.327, 21.543], [5.692, 5.577, 23.362], [3.879, 1.976, 19.724], [8.232, 9.032, 16.0], [4.256, 5.577, 21.833], [5.691, 2.077, 23.364], [2.838, 3.823, 21.35], [2.883, 2.079, 23.313], [3.964, 5.772, 19.762], [8.089, 3.831, 21.353], [1.108, 10.508, 17.729], [5.371, 10.828, 21.544], [9.964, 3.407, 15.512], [0.934, 5.521, 16.169], [2.277, 7.08, 15.921], [9.169, 6.721, 14.38], [8.502, 7.655, 11.476], [4.022, 3.628, 14.47], [0.428, 4.394, 12.637], [7.673, 11.181, 16.023], [5.941, 3.822, 15.193], [0.55, 0.922, 11.454], [9.134, 7.509, 17.838], [1.578, 9.058, 19.864], [7.559, 2.592, 14.45], [6.679, 5.42, 19.364], [6.176, 3.782, 17.393], [3.763, 7.36, 17.547], [9.454, 2.671, 12.724], [5.037, 5.555, 17.991], [3.483, 6.556, 14.258]]}, "run_times": ["melt and quench of 2 cells with the learned potential PET-MAD, 64 runs (163 atoms): 3,443 to 9,035 s each on 4 vCPUs (AMD EPYC, Intel Xeon).", "r²SCAN relaxation in VASP, 128 runs (163 atoms): 1,469 to 5,126 s each on 16 vCPUs (AMD EPYC, Intel Xeon).", "HSE06 single point in VASP, 4 runs (163 atoms): 1,320 to 2,649 s each on 16 vCPUs (AMD EPYC, Intel Xeon)."]}